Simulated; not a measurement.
{"formula": "Zr5TiRu4", "space_group": "P4/mmm", "property": "plasma frequency and Fermi velocity", "method": {"name": "r²SCAN", "program": "The DFT code and BoltzTraP2 26.3.1", "known_error": "In our tests on 28 metals, its plasma frequencies missed the measured ones by 13% in the median and were mostly too high, most of all in the magnets Fe and FeSn, at 1.7 and 2.6 times the measured."}, "notes": ["BoltzTraP2 interpolated the bands from 1003 irreducible k-points. The sums over the Fermi surface are at 300 K, without spin–orbit coupling. The plasma frequency is Drude's, unscreened. All electrons are taken to have one mean free path λ, which isn't calculated. Correlations that make electrons heavier are left out.", "These are the figures of the magnetic order that is given, and can change much with that order.", "The remaining notes are on the crystal's structure and ground state.", "r²SCAN can give a metal moments that are too large, or that the real one lacks, and can choose the wrong order."], "structure": {"cell": {"a": 3.272, "c": 16.732}, "sites": [["Zr", "1a", 0, 0, 0], ["Zr", "2g", 0, 0, 0.195], ["Zr", "2g", 0, 0, 0.3892], ["Ti", "1d", 0.5, 0.5, 0.5], ["Ru", "2h", 0.5, 0.5, 0.0973], ["Ru", "2h", 0.5, 0.5, 0.2914]], "relaxed_in": "r²SCAN", "starting_structure": "a calculated one from the Alexandria database"}, "values": {"plasma_frequency_eV": 3.4, "rms_fermi_velocity_1e5_m_per_s": 4.47, "resistivity_times_mean_free_path_1e-16_ohm_m2": 20.5, "lowest_plasma_frequency_eV": 2.56, "highest_plasma_frequency_eV": 3.76, "resistivity_times_mean_free_path_along_best_axis_1e-16_ohm_m2": 16.7, "resistivity_times_mean_free_path_along_worst_axis_1e-16_ohm_m2": 37.8}, "ground_state": {"method": "r²SCAN", "program": "dft", "energy_above_hull_meV_per_atom": 35, "magnetic_order": "antiferromagnetic"}, "notes_on_the_results": {"notes": ["The plasma frequency is 3.76 eV in the ab plane and 2.56 along c, with a root mean square of 3.40. On their own k-mesh, these sums have 0.40 states per eV and atom at the Fermi level.", "The resistivity times λ is 16.7 × 10⁻¹⁶ Ω m² in the ab plane and 37.8 along c, with a harmonic mean of 20.5."]}, "run_times": {"this_property": ["r²SCAN single point with band energies, 12 runs (20 atoms, 512 k-points, spin-polarised): from 55 s (bands at 30 k-points) to 3.3 min (bands at 320 k-points) on 16 vCPUs (AMD EPYC), summing to 26 min.", "BoltzTraP2, band interpolation and Boltzmann transport, 5 runs (20 atoms): from 4 s (24 bands, 30 irreducible k-points) to 13 s (24 bands, 1,003 irreducible k-points) on 4 vCPUs (Intel Xeon), summing to 37 s.", "Together these used 7.1 vCPU-hours."]}}